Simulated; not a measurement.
{"formula": "SrY2O4", "space_group": "Fd-3m", "property": "point defect", "of": {"defect": "interstitial O"}, "method": {"name": "HSE06 supercell at one k-point, with the atoms held where r²SCAN left them after a search in PBEsol, and corrected for its size", "program": "VASP 6.6.1, with our DFT code for the band gap and the permittivities, and pydefect 0.10.1 for the correction", "known_error": "This sort of defect wasn't checked systematically, but donors' levels deeper than 0.1 eV were 0.3 eV from measured ones on average, and anion vacancies' 0.5 eV; it binds localised holes less deeply than our study in r²SCAN, by up to 2 eV in the widest gaps."}, "notes": ["Each charge's spin was chosen at a k-point that splits degenerate levels, and in PBEsol unless another came close there, so a higher one may be the true one. Only its likeliest places were calculated, so a lower one may have been missed. Only the nearest neighbours are listed, so longer bonds may be left out.", "The remaining notes are on the crystal's structure and ground state.", "The gap in r²SCAN is typically 20 to 30% too narrow, by our tests."], "caution": "Some of these results are doubtful; see the notes after them.", "values": {"host_band_gap_eV": 5.28, "stable_charges": [1, 0, -2], "transition_levels": [{"charges": "+1/0", "above_valence_band_eV": 0.45, "below_conduction_band_eV": 4.83}, {"charges": "0/-2", "above_valence_band_eV": 2.77, "below_conduction_band_eV": 2.5}]}, "structure": {"origin_choice": 2, "cell": {"a": 9.78}, "sites": [["Sr", "8a", 0.125, 0.125, 0.125], ["Y", "16d", 0.5, 0.5, 0.5], ["O", "32e", 0.2669, 0.2669, 0.2669]], "relaxed_in": "r²SCAN", "starting_structure": "a calculated one from the Open Quantum Materials Database"}, "ground_state": {"method": "r²SCAN", "program": "our DFT code", "energy_above_hull_meV_per_atom": 26, "magnetic_order": "none"}, "notes_on_the_results": {"notes": ["Charges from +2 to −2 were calculated, in a supercell of 56 atoms whose images lie 9.8 Å apart. There, at one mean-value k-point, away from Γ, VASP relaxed 16 defect structures with PBEsol, and then, with r²SCAN, the best at each charge that the defect held. A relaxation stops, often at its first step in the second functional, once it is predicted to gain under 4 meV more in the first or 8 meV in the second, and that gain is counted. One that runs out of steps may have up to 50 meV left. The size correction (after Kumagai and Oba) uses a static permittivity of 13.0.", "VASP then ran HSE06 on five of the defect's structures and on the perfect cell, with the atoms held. Those are the states that were stable in r²SCAN or might become so, and the hybrid hasn't tested any other charge. The valence-band top is the perfect cell's highest level, moved by r²SCAN's step from its k-point to the true top, and the gap of 5.3 eV is HSE06's by our DFT code.", "As the Fermi level rises through the gap, the defect's charge goes from +1 to 0, then −2. (+1/0) lies 0.45 eV above the valence-band top and 4.83 eV below the conduction-band bottom. (0/−2) lies 2.77 eV above the valence-band top and 2.50 eV below the conduction-band bottom. It takes more than one electron at once (negative U), and there the charge −1 lies 0.15 eV higher.", "Counting from the valence-band top, the study from r²SCAN's energies, in the same gap, has (+1/0) at 0.72 eV; (0/−1) unsettled at 2.37 eV; (−1/−2) at 2.94 eV. That study's energy at a charge of −1 isn't plain r²SCAN's, whose self-interaction tends to spread a carrier. The trapped hole's energy is taken from its orbital, as calculated in the same structure without that carrier.", "At a charge of −2, it has 2 Y at 2.12 to 2.22 Å and 2 Sr at 2.40 to 2.46 Å, and one O atom has moved 1.4 Å away from it. At a charge of 0, it has 1 O at 1.52 Å, and one O atom has moved 0.9 Å away from it. At a charge of +1, with one unpaired electron and 67% of the atoms' spin on two O, it has 1 O at 1.43 Å.", "At a charge of +1, HSE06 leaves a force of 2.3 eV/Å, net of any in the perfect cell, on an atom, so that state might gain up to some tenths of an eV by relaxing. With self-interaction taken out, the study in r²SCAN traps a hole 2.94 eV from the valence-band top, at a charge of −1. Methods can differ by half an eV or more on such a carrier, even on one structure.", "HSE06 often makes so wide a gap too narrow, by a few tenths of an eV or, in the widest, by over 2 eV, so levels may lie further from one edge or both than is given, and one just inside the true gap may be missed.", "The remaining notes are on the crystal's structure and ground state.", "The crystal lies 26 meV per atom above another structure of this formula, a measured one (COD 2002282) in space group Pnma."]}, "run_times": {"this_property": ["Our DFT code, r²SCAN single point (14 atoms, 4×4×4 k-mesh): 7 s on 4 vCPUs (AMD EPYC).", "Our DFT code, HSE06 single point with band energies (14 atoms, 3×3×3 k-mesh, bands at 1 k-point): 18 s on 16 vCPUs (AMD EPYC).", "Our DFT code, r²SCAN single point with band energies (14 atoms, 5×5×5 k-mesh, bands at 4 k-points): 9 s on 4 vCPUs (AMD EPYC).", "Our DFT code, r²SCAN DFPT Γ-point phonons, permittivity and Born charges with their ground state (14 atoms, 4×4×4 k-mesh, further k-points of its own for the field's response): 29 s on 16 vCPUs (AMD EPYC).", "pydefect, finite-size charge corrections, 26 runs: 2 to 3 s each on 4 vCPUs (Intel Xeon), summing to 56 s.", "Its runs, timed or not, include those on the perfect crystal, and the semilocal search for the defect's structures."]}}